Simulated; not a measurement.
{"formula": "CsCuHfSe2S", "space_group": "Cmcm", "property": "orbital make-up of the electronic states", "method": {"name": "r²SCAN+rVV10, with Löwdin's projections of the states", "program": "our DFT code", "known_error": "In our tests on 61 crystals, our DFT code and VASP agreed within 0.05 eV on a centre and 1 point on a share nine times in ten, but another choice of orbitals often changes a share by 10 to 60% of itself, and typically moves a centre by 0.1 eV, or by 0.3 for an early metal's d and 0.7 for a metal's p."}, "notes": ["Our DFT code projects the states on free atoms' orbitals, made orthogonal by Löwdin's method, and our own script averages over energy, so counts and shares are approximate.", "A shell's centre is the mean energy of the middle 80% of its filled states, over all its element's atoms, and its marks are the means around their 10% and 90% points. Its count includes its share of the bonds, so a formally empty shell has one too.", "Energies are from the valence-band top, and states are counted down to −12 eV, or −17 for Cs 5p, Hf 5d, Se 4p and S 3p. A shell may have gaps between its marks, so its centre is a mean and needn't be a level. Weight in a distant band can pull a mark far out, and the centre too.", "The shares of the highest filled and the lowest empty state are means over any states that are degenerate with them. Those within 0.3 eV can differ, since a flatter band nearby can outweigh that state.", "The rest of the states lies in shells that aren't named, such as most elements' outer s, or in no orbital, as between the atoms. Most metals' empty p shells aren't projected on, so their neighbours' counts and shares take in part of that weight.", "The empty d shell of Cs isn't projected on, so the other atoms' shares take in part of that weight.", "These states are calculated without spin–orbit coupling, which would split Cs 5p, Hf 5d and Se 4p.", "The remaining notes are on the crystal's structure and ground state.", "r²SCAN+rVV10 puts Cu's and Ag's filled d levels too high, so such a compound's gap is typically 0.6 to 1.1 eV too narrow, and can close."], "values": {"filled_shells": {"Cs 5p": {"electrons_per_atom": 6.0, "centre_eV": -8.92, "lower_mark_eV": -9.4, "upper_mark_eV": -8.2}, "Cu 3d": {"electrons_per_atom": 9.7, "centre_eV": -2.41, "lower_mark_eV": -4.0, "upper_mark_eV": -1.0}, "Hf 5d": {"electrons_per_atom": 2.7, "centre_eV": null, "lower_mark_eV": null, "upper_mark_eV": -1.5}, "Se 4p": {"electrons_per_atom": 4.8, "centre_eV": -3.09, "lower_mark_eV": -4.9, "upper_mark_eV": -1.1}, "S 3p": {"electrons_per_atom": 4.9, "centre_eV": -3.79, "lower_mark_eV": -5.6, "upper_mark_eV": -0.9}}, "shares_within_0.3_eV_of_the_valence_band_top_percent": {"Cu 3d": 36, "S 3p": 33, "Se 4p": 25, "Hf 5d": 3, "the rest": 2}, "shares_within_0.3_eV_of_the_conduction_band_bottom_percent": {"Hf 5d": 74, "Se 4p": 12, "Cu 3d": 2, "S 3p": 1, "the rest": 11}, "shares_of_the_highest_filled_state_percent": {"S 3p": 37, "Cu 3d": 34, "Se 4p": 28, "the rest": 1}, "shares_of_the_lowest_empty_state_percent": {"Hf 5d": 74, "Se 4p": 8, "Cu 3d": 3, "S 3p": 1, "the rest": 14}}, "structure": {"cell": {"a": 3.836, "b": 15.682, "c": 9.915}, "sites": [["Cs", "4c", 0, 0.2624, 0.25], ["Cu", "4c", 0, 0.5329, 0.25], ["Hf", "4a", 0, 0, 0], ["Se", "8f", 0, 0.3837, 0.5473], ["S", "4c", 0, 0.9501, 0.25]], "relaxed_in": "r²SCAN+rVV10", "starting_structure": "a calculated one from the Open Quantum Materials Database"}, "ground_state": {"method": "r²SCAN+rVV10", "program": "our DFT code", "energy_above_hull_meV_per_atom": 0, "magnetic_order": "none"}, "notes_on_the_results": {"notes": ["Part of Hf 5d lies far down, among the s bands, which pull its lower mark down to −11.3 eV, and can pull its centre too, which comes out at −4.12 eV, so neither is given as a value.", "The highest energy at which Cs 5p holds most of the states is −8.30 eV, and the next band begins 2.20 eV above that."]}, "run_times": {"this_property": ["Our DFT code, r²SCAN+rVV10 single point with density of states (12 atoms, 192 k-points, 1,350-point k-mesh for the density of states): 65 s on 16 vCPUs (Intel Xeon)."]}}